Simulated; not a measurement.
{"stack_from_the_bottom_up": "Ru(0001) | about 7.5 N atoms per nm² | NiAl(110)", "subject": "The electrical resistance and the adhesion of a join that holds foreign atoms, such as an etch, a precursor or the air leaves, as at the floor of a via in a chip's wiring.", "series": ["Ru(0001) | about 7.5 N atoms per nm² | another conductor (what changes is that conductor, and with it the match of the lattices)", "NiAl(110) | about 7.5 N atoms per nm² | another conductor (what changes is that conductor, and with it the match of the lattices)", "About 7.5 foreign atoms per nm² between Ru(0001) and NiAl(110) (what changes is their element)"], "method": {"structure": "Plane-wave PAW r²SCAN in our DFT code, at 0 K, with a smooth cutoff centred on 510 eV and no spin–orbit coupling. The slab has 139 atoms and 82 Å², with vacuum beyond it and a dipole correction. Its crystals share one plane lattice, at which each bulk was relaxed along the normal. Each lead's outer planes keep that bulk's spacing, and the upper ones move as one block. The rest was relaxed with 10 k-points in the plane and 0.2 eV of Gaussian smearing, without spin.", "search": "The learned potentials PET-MAD-XS and PET-MAD proposed forms, in 2,655 relaxations and short anneals. Those varied each crystal's translation and twin, the foreign atoms' places, those of a compound's unlike atoms, and the number of each lead's atoms at its face (by whole formula units), which come from or go to its bulk. The first, independent searches ended 0.02, 0.07, 0.24 and 0.24 J/m² over PET-MAD's lowest, and others went on from their forms, so a lower one may well exist. r²SCAN relaxed 14 forms, and the lowest that kept both leads' crystals whole is given, whose start PET-MAD had put 0.02 J/m² over its own. The faces, their orientation and the repeat were chosen, and the foreign atoms were kept at the join and from forming a gas's molecules, so their loss wasn't tried.", "resistance": "Landauer transmission at zero bias between two semi-infinite perfect crystals, from plane-wave PAW DFT in our DFT code, in r²SCAN, PBEsol and LAK (the meta-GGA of Lebeda, Aschebrock and Kümmel), all on one structure. The junction's potential comes from a slab of 274 atoms, with about 15 Å or more of each crystal, k-points that span 38 Å or more, a Gaussian smearing of 0.1 eV and no search for lower electronic states. Each crystal's potential comes from a bulk run of its own. The plane waves fade out smoothly around 510 eV in r²SCAN, 480 eV in PBEsol and 570 eV in LAK. The conductance per area, G, is averaged over the electrons' energies at 300 K, with the atoms at rest, and is summed over 58 inequivalent k-points in r²SCAN, on a fixed mesh of 14×8. With G₁ and G₂ the perfect crystals' ballistic conductances, the specific resistance is 1/G − (1/G₁ + 1/G₂)/2, a formula that takes the arriving electrons' directions to be randomised. 1 fΩ m² is 10⁻¹⁵ Ω m².", "adhesion": "The work of separation is the least that was found for a cut at the join, with the foreign atoms free to take any place on either face, so a fast crack may need more. The leads' atoms only relax after each such move, though that can rebuild a face. None comes from or goes to the bulk on parting, so the faces keep any vacancies of the join. The potentials relaxed 755 partings, and r²SCAN their best 6. Those came from two independent searches, whose works differed by 0.05 J/m² (2.0%). They tried other places for the foreign atoms only in cuts that ran among them or within about a plane of the nearest, though then from any depth, and only relaxed the other cuts. Each half keeps the stack's plane lattice, and was shaken and relaxed by r²SCAN, with no other search for reconstructions. The energies are single points with 22 k-points and 0.15 eV of smearing, extrapolated to none, each with a search for lower electronic states, which tries other magnetic orders in r²SCAN only. PBEsol and RPBE use r²SCAN's structures, scaled evenly to their own mean volume of the two leads."}, "checks_and_errors": {"resistance": "This method missed its lab check. On sharp joins of 27 pairs of elemental metals, the main method differed from the resistances measured in cold, mostly sputtered multilayers by a factor of 1.8 on average, with 16 too high, and several off by over threefold. A magnet counted by a quarter of the sum of its two spins' resistances. Without the 4 pairs that mix most in those samples the mean factor was 1.6. Where two pairs' measurements differ by over 75%, it ordered them rightly 83% of the time. Through a layer of h-BN it was many orders of magnitude under the one measurement, whose transferred sheet may not have been in clean contact. We found no usable measurement for a conducting liner, a residue or a compound's join. As a second code, SIESTA with TBtrans repeated 88 of our smaller junctions in PBEsol, on the same structures and by the same formula. Of those, 53 had a liner or residue, and 81 were drawn at random. It gave no result on 2 more. It hadn't finished 2 more. Our DFT code's whole resistance differed from SIESTA's by a median 1.9%, and by at most 17%.", "adhesion": "Works of adhesion missed our lab check, on 12 similar pairs, nearly all with Cu. Clean cells at 0 K differed from the measurements, most of which were made hot, by 99% of their size on average (10 too high).", "our_tests_of_these_stacks": "In 12 stacks, longer leads with refined k-points moved the resistance by under 4%, but by 9% through graphene. In eight, denser k-points moved the work by under 1%. The structure is far less sure. Nearly tied forms have differed twofold in resistance. In ten such joins a repeat of 1.6 to 2 times the area, with nearly the same amount, changed the resistance by a median 11% and by up to 33%. It changed the work by a median 11% and by up to 43%, except that the weakest join's doubled. Those changes include any misses of the searches. In 12 drawn at random, a search of twice the effort from another seed ended over 0.01 J/m² lower twice and higher twice, by up to 0.09 J/m² (about 4% of a typical work). ", "limits": "A join with foreign atoms is in the lowest form that was found with the conductors' faces free to rearrange, and not as a process would leave it. Leads of one conductor are aligned or twinned, so their clean join has no ordinary grain boundary and little or no resistance, whereas two conductors' has its own. The repeat is too small for wide islands. Semilocal functionals can make an oxide or a halide conduct too well."}, "layers_in_r²SCAN": {"lower Ru": {"crystal": "hcp", "surface_cells": 13, "principal_strains_in_the_plane_percent": [0.4, -1.1], "strain_along_the_normal_percent": 0.2}, "N": {"atoms": {"N": 6}, "atoms_per_nm2": 7.3, "range_of_their_heights_A": 2.05}, "upper NiAl": {"crystal": "CsCl type", "surface_cells": 7, "principal_strains_in_the_plane_percent": [1.1, -0.4], "strain_along_the_normal_percent": -0.4, "least_angle_between_its_closest_rows_and_those_of_the_crystal_below_deg": 0}, "atoms_added_to_the_lower_and_the_upper_lead's_perfect_face": [0, -2]}, "resistance": {"by_method": {"r²SCAN": {"specific_resistance_fOhm_m2": 1.54, "conductance_per_fOhm_m2": 0.4305, "perfect_crystal's_ballistic_conductance_per_fOhm_m2": {"lower Ru": 1.69, "upper NiAl": 1.03}, "percent_of_channels_reflected": {"lower Ru": 74.5, "upper NiAl": 58.1}, "percent_that_must_reflect_for_want_of_a_channel_at_the_same_wavevector_of_this_cell": {"lower Ru": 39.0, "upper NiAl": 0.0}, "change_in_the_resistance_on_every_other_k_point_percent": 1.0}, "PBEsol": {"specific_resistance_fOhm_m2": 1.51, "conductance_per_fOhm_m2": 0.4356, "perfect_crystal's_ballistic_conductance_per_fOhm_m2": {"lower Ru": 1.68, "upper NiAl": 1.03}, "percent_of_channels_reflected": {"lower Ru": 74.1, "upper NiAl": 57.8}, "percent_that_must_reflect_for_want_of_a_channel_at_the_same_wavevector_of_this_cell": {"lower Ru": 39.0, "upper NiAl": 0.0}, "change_in_the_resistance_on_every_other_k_point_percent": 0.9}, "LAK": {"specific_resistance_fOhm_m2": 1.57, "conductance_per_fOhm_m2": 0.4248, "perfect_crystal's_ballistic_conductance_per_fOhm_m2": {"lower Ru": 1.7, "upper NiAl": 1.02}, "percent_of_channels_reflected": {"lower Ru": 75.0, "upper NiAl": 58.5}, "percent_that_must_reflect_for_want_of_a_channel_at_the_same_wavevector_of_this_cell": {"lower Ru": 40.0, "upper NiAl": 0.0}, "change_in_the_resistance_on_every_other_k_point_percent": 0.7}}, "range_across_methods_as_percent_of_their_mean": 3.6, "what_it_adds_to_a_via_of_10_by_10_nm_in_r²SCAN_ohm": 15.4}, "adhesion": {"the weakest cut": {"work_of_separation_J_m2": {"r²SCAN": 2.58, "PBEsol": 2.82, "RPBE": 2.0}, "N_atoms_on_each_half": {"lower": 5, "upper": 1}, "outer_layers_of_each_relaxed_half_ending_at_its_face": {"lower": "13 Ru / 6 Al + 6 Ni + 5 N (over 0.7 Å)", "upper": "7 Al + 7 Ni / 7 Al + 7 Ni + 1 N"}, "work_functions_of_the_parted_faces_in_r²SCAN_eV": {"lower half": 4.43, "upper half": 4.72}}}, "other_low_forms": [{"r²SCAN_energy_over_the_given_form_J_m2": 0.015, "r²SCAN_specific_resistance_fOhm_m2": 1.49}, {"r²SCAN_energy_over_the_given_form_J_m2": 0.018, "r²SCAN_specific_resistance_fOhm_m2": 1.56}], "with_copper_for_comparison": {"Cu(111) | about 7.5 N atoms per nm² | Cu(111)": {"specific_resistance_fOhm_m2": {"r²SCAN": 1.45, "PBEsol": 1.42, "LAK": 1.49}, "work_of_separation_J_m2": {"r²SCAN": 2.31, "PBEsol": 2.48, "RPBE": 1.54}, "notes": ["On parting, 9 Cu of the leads moved by over 1 Å (up to 2.1), and the work includes whatever that rebuilding gains."]}}, "bonds_and_charges_in_r²SCAN": {"N": {"its_atoms": {"N": {"atoms": 6, "mean_bader_charge_e": -1.82}}, "their_neighbours": {"N-N": {"shortest_A": 2.7}, "N-Al": {"shortest_A": 1.9, "within_2.3_A": {"for_each_atom": 2.5, "mean_A": 1.96}}, "N-Ni": {"shortest_A": 1.86, "within_2.41_A": {"for_each_atom": 1.3, "mean_A": 1.93}}, "N-Ru": {"shortest_A": 1.99, "within_2.59_A": {"for_each_atom": 1.3, "mean_A": 2.02}}}, "the_leads'_atoms_within_its_range_of_heights": {"Ni": {"atoms": 6, "mean_bader_charge_e": -0.73}, "Al": {"atoms": 6, "mean_bader_charge_e": 2.12}}, "the_leads'_atoms_that_it_touches_beyond_that_range": {"Ru": {"atoms": 7, "mean_bader_charge_e": 0.07}, "Ni": {"atoms": 3, "mean_bader_charge_e": -1.23}, "Al": {"atoms": 4, "mean_bader_charge_e": 2.1}}}, "the leads' deeper relaxed planes": {"lower Ru": {"Ru": {"atoms": 26, "mean_bader_charge_e": 0.01}}, "upper NiAl": {"Ni": {"atoms": 11, "mean_bader_charge_e": -1.83}, "Al": {"atoms": 10, "mean_bader_charge_e": 1.94}}}, "net_bader_charge_e_per_nm2": {"N": -13.4}}, "notes": ["From the bottom up, the repeat's layers of atoms around the N are 13 Ru / 13 Ru / 6 Al + 6 Ni + 3 N (over 1.1 Å) / 3 N / 7 Al + 7 Ni / 7 Al + 7 Ni, with 2.1, 2.0, 1.2, 1.1 and 2.0 Å between their mean heights. The plane there that the fewest bonds between the leads' atoms cross has 74% as many as in the lower crystal, counting a bond as fading from 2.72 to 3.03 Å.", "On parting, 3 Al + 2 Ni of the leads moved by over 1 Å (up to 1.3), and the work includes whatever that rebuilding gains."], "structure": {"about": "The relaxed slab. Its first 26 atoms and its next 28 are perfect crystal, which the lower and the upper lead continue.", "cell_A": [[7.0849, 0.0, 0.0], [2.4468, 11.5407, 0.0], [0.0, 0.0, 33.0]], "atoms_A": [["Ru", 0.003, 0.0, 8.635], ["Ru", 6.562, 2.663, 8.635], ["Ru", 6.037, 5.327, 8.635], ["Ru", 5.512, 7.99, 8.635], ["Ru", 4.986, 10.653, 8.635], ["Ru", 2.014, 1.776, 8.635], ["Ru", 1.489, 4.439, 8.635], ["Ru", 8.048, 7.102, 8.635], ["Ru", 7.523, 9.765, 8.635], ["Ru", 4.551, 0.888, 8.635], ["Ru", 4.026, 3.551, 8.635], ["Ru", 3.5, 6.214, 8.635], ["Ru", 2.975, 8.878, 8.635], ["Ru", 3.465, 10.357, 6.5], ["Ru", 0.493, 1.479, 6.5], ["Ru", 7.052, 4.143, 6.5], ["Ru", 6.527, 6.806, 6.5], ["Ru", 6.001, 9.469, 6.5], ["Ru", 3.029, 0.592, 6.5], ["Ru", 2.504, 3.255, 6.5], ["Ru", 1.979, 5.918, 6.5], ["Ru", 8.538, 8.581, 6.5], ["Ru", 8.013, 11.245, 6.5], ["Ru", 5.041, 2.367, 6.5], ["Ru", 4.515, 5.03, 6.5], ["Ru", 3.99, 7.694, 6.5], ["Ni", 3.499, 2.952, 23.42], ["Ni", 8.283, 11.195, 23.42], ["Ni", 3.536, 7.898, 23.42], ["Ni", 5.873, 4.6, 23.42], ["Ni", 1.126, 1.303, 23.42], ["Ni", 5.91, 9.546, 23.42], ["Ni", 8.247, 6.249, 23.42], ["Al", 3.481, 0.479, 23.42], ["Al", 8.265, 8.722, 23.42], ["Al", 3.518, 5.425, 23.42], ["Al", 5.855, 2.127, 23.42], ["Al", 3.554, 10.371, 23.42], ["Al", 5.891, 7.073, 23.42], ["Al", 1.144, 3.776, 23.42], ["Ni", 4.668, 1.303, 25.438], ["Ni", 2.367, 9.546, 25.438], ["Ni", 4.704, 6.249, 25.438], ["Ni", 7.042, 2.952, 25.438], ["Ni", 4.741, 11.195, 25.438], ["Ni", 7.078, 7.898, 25.438], ["Ni", 2.331, 4.6, 25.438], ["Al", 7.097, 10.371, 25.438], ["Al", 2.349, 7.073, 25.438], ["Al", 4.686, 3.776, 25.438], ["Al", 7.024, 0.479, 25.438], ["Al", 4.723, 8.722, 25.438], ["Al", 7.06, 5.425, 25.438], ["Al", 2.312, 2.127, 25.438], ["Ru", 3.474, 10.354, 15.111], ["Ru", 0.512, 1.474, 14.993], ["Ru", 7.021, 4.076, 15.0], ["Ru", 6.449, 6.795, 15.102], ["Ru", 5.991, 9.537, 15.009], ["Ru", 3.041, 0.628, 14.985], ["Ru", 2.496, 3.261, 15.095], ["Ru", 2.012, 5.863, 14.997], ["Ru", 8.494, 8.596, 15.043], ["Ru", 7.969, 11.307, 15.031], ["Ru", 5.048, 2.35, 14.994], ["Ru", 4.504, 5.044, 14.991], ["Ru", 4.035, 7.609, 15.035], ["Ru", 0.008, -0.011, 12.962], ["Ru", 6.548, 2.651, 12.883], ["Ru", 6.034, 5.349, 12.933], ["Ru", 5.508, 7.995, 12.93], ["Ru", 4.961, 10.674, 12.912], ["Ru", 2.019, 1.792, 12.91], ["Ru", 1.474, 4.442, 12.891], ["Ru", 8.037, 7.112, 12.885], ["Ru", 7.527, 9.77, 12.926], ["Ru", 4.531, 0.9, 12.879], ["Ru", 4.021, 3.547, 12.912], ["Ru", 3.484, 6.207, 12.905], ["Ru", 2.964, 8.889, 12.877], ["Ru", 3.458, 10.363, 10.778], ["Ru", 0.494, 1.473, 10.763], ["Ru", 7.041, 4.146, 10.755], ["Ru", 6.519, 6.818, 10.777], ["Ru", 6.003, 9.478, 10.748], ["Ru", 3.021, 0.592, 10.776], ["Ru", 2.503, 3.263, 10.775], ["Ru", 1.974, 5.921, 10.748], ["Ru", 8.53, 8.589, 10.77], ["Ru", 8.015, 11.247, 10.765], ["Ru", 5.035, 2.371, 10.773], ["Ru", 4.515, 5.038, 10.781], ["Ru", 3.995, 7.698, 10.762], ["Ni", 2.121, 1.991, 17.278], ["Ni", 2.538, 4.719, 17.34], ["Ni", 4.679, 1.12, 17.26], ["Ni", 4.72, 6.135, 17.301], ["Ni", 6.782, 2.668, 17.228], ["Ni", 5.217, 10.936, 17.103], ["Al", 7.161, 5.499, 17.272], ["Al", 2.546, 7.227, 17.35], ["Al", 7.417, 9.948, 17.166], ["Al", 4.594, 3.606, 17.223], ["Al", 7.033, 0.182, 17.173], ["Al", 5.102, 8.528, 17.26], ["Ni", 1.311, 6.2, 19.406], ["Ni", 3.435, 3.005, 19.389], ["Ni", 8.029, 11.376, 19.563], ["Ni", 3.622, 7.842, 19.427], ["Ni", 5.962, 4.657, 19.229], ["Ni", 0.955, 1.482, 19.558], ["Ni", 5.77, 9.69, 19.52], ["Al", 1.152, 3.803, 19.291], ["Al", 3.296, 0.578, 19.26], ["Al", 8.307, 8.748, 19.389], ["Al", 3.619, 5.427, 19.377], ["Al", 5.73, 2.193, 19.338], ["Al", 3.47, 10.35, 19.271], ["Al", 6.001, 7.093, 19.329], ["Ni", 2.351, 4.615, 21.393], ["Ni", 4.589, 1.331, 21.368], ["Ni", 2.355, 9.554, 21.433], ["Ni", 4.753, 6.284, 21.386], ["Ni", 7.024, 2.99, 21.369], ["Ni", 4.688, 11.191, 21.372], ["Ni", 7.108, 7.891, 21.445], ["Al", 2.288, 2.16, 21.429], ["Al", 7.051, 10.38, 21.466], ["Al", 2.377, 7.078, 21.416], ["Al", 4.696, 3.807, 21.368], ["Al", 6.963, 0.501, 21.444], ["Al", 4.714, 8.728, 21.436], ["Al", 7.082, 5.437, 21.37], ["N", 8.921, 10.24, 18.293], ["N", 1.124, 3.744, 16.617], ["N", 8.049, 7.015, 16.274], ["N", 6.758, 8.536, 18.301], ["N", 2.994, 8.794, 16.256], ["N", 1.584, 0.364, 18.181]]}, "run_times": ["r²SCAN relaxation of a bulk crystal, in our DFT code, 2 runs (2 atoms): 8 to 10 s each on 8 vCPUs (AMD EPYC).", "r²SCAN relaxation of the bulk crystals on their common plane lattice, in our DFT code (2 atoms): 86 s on 16 vCPUs (AMD EPYC 9755).", "search for the stack's forms with the learned potentials PET-MAD-XS and PET-MAD, 10 runs (139 to 141 atoms): 1,534 to 6,019 s each on 16 vCPUs (AMD EPYC, Intel Xeon).", "r²SCAN relaxation of the stack, in our DFT code, 13 runs (137 to 139 atoms): 364 to 4,966 s each on 16 vCPUs (AMD EPYC, Intel Xeon).", "r²SCAN single point of a strained bulk crystal, in our DFT code, 2 runs (2 atoms): 92 to 154 s each on 16 vCPUs (Intel Xeon).", "r²SCAN relaxation of the stack, in our DFT code (141 atoms): 28 s on one H100.", "r²SCAN single point, in our DFT code, 3 runs (139 atoms): 82 to 103 s each on one H100.", "search for the weakest cut with the learned potentials PET-MAD-XS and PET-MAD, 2 runs (139 atoms): 421 to 426 s each on 16 vCPUs (AMD EPYC).", "r²SCAN relaxation of one of the parted halves, in our DFT code, 12 runs (56 to 83 atoms): 55 to 342 s each on 16 vCPUs (AMD EPYC, Intel Xeon).", "r²SCAN single point, in our DFT code, 2 runs (57 to 82 atoms): 896 to 2,614 s each on 16 vCPUs (Intel Xeon).", "PBEsol relaxation of a bulk crystal, in our DFT code (2 atoms): 10 s on 8 vCPUs (AMD EPYC).", "PBEsol relaxation of a bulk crystal, in our DFT code (2 atoms): 7 s on 16 vCPUs (AMD EPYC).", "PBEsol single point, in our DFT code, 2 runs (57 to 82 atoms): 132 to 745 s each on 16 vCPUs (AMD EPYC, Intel Xeon).", "RPBE relaxation of a bulk crystal, in our DFT code (2 atoms): 10 s on 8 vCPUs (AMD EPYC).", "RPBE relaxation of a bulk crystal, in our DFT code (2 atoms): 10 s on 16 vCPUs (AMD EPYC).", "RPBE single point, in our DFT code, 2 runs (57 to 82 atoms): 726 to 766 s each on 16 vCPUs (Intel Xeon, Intel Xeon Platinum 8259CL).", "PBEsol single point, in our DFT code (139 atoms): 37 s on one H100.", "RPBE single point, in our DFT code (139 atoms): 42 s on one H100.", "r²SCAN transmission in our DFT code, 3 runs (274 atoms): 147 to 165 s each on one H100.", "PBEsol transmission in our DFT code (274 atoms): 151 s on one H100.", "LAK transmission in our DFT code (274 atoms): 246 s on one H100."]}